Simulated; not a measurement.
{"formula": "Ba2ZrS4", "space_group": "I4/mmm", "property": "doping limits", "method": {"name": "r²SCAN+rVV10 supercells of the charged native defects, at one k-point, corrected for their size, and set against HSE06's band edges", "program": "VASP 6.6.1, with our DFT code for the band edges and the permittivity, and pydefect 0.10.1 for the correction", "known_error": "Where two crystals' limits differed by 0.75 eV or more, the one with the lower value had reached the higher measured carrier density in 26 of 26 p-type pairs, mostly against three oxides, and 36 of 47 n-type ones, and in wide gaps the limits can be too hopeful by 0.7 eV or more."}, "notes": ["The limits are from vacancies of Ba, Zr and S; interstitial Ba, Zr and S; the antisites S on Ba, S on Zr, Ba on S, Zr on S, Zr on Ba and Ba on Zr. Net charges are in brackets, with any spin. With its electrons paired, each is taken at its usual charges, or, if it has none, at growing charges of both signs, up to one that is too great for it, and beyond 4 only as far as its ions' full charges lead. Unpaired electrons are tried where one of those states has a level for them. A listed state needn't be the defect's stable one anywhere in the gap, and at a high charge may include carriers that the host traps beside it. The supercell has 56 atoms, and its images lie 9.9 Å apart. There, at one mean-value k-point, away from Γ, VASP relaxed 77 defect structures with PBEsol, and then, with r²SCAN+rVV10, each defect's best at each charge that it held. A relaxation stops, often at its first step in the second functional, once it is predicted to gain under 4 meV more in the first or 8 meV in the second, and that gain is counted. One that runs out of steps may have up to 50 meV left. The size correction (after Kumagai and Oba) uses a static permittivity of 17 to 47 by axis.", "A limit is the Fermi level at which the first of these native defects costs nothing, and says nothing of whether a dopant dissolves or is shallow."], "caution": "The crystal's structure or ground state is in some doubt; see the notes after the results.", "values": {"host_band_gap_eV": 1.36, "p_type_limit_above_valence_band_eV": null, "n_type_limit_below_conduction_band_eV": -1.5, "growth_for_these_limits": "the best for each doping"}, "structure": {"cell": {"a": 4.959, "c": 15.761}, "sites": [["Ba", "4e", 0, 0, 0.3582], ["Zr", "2a", 0, 0, 0], ["S", "4c", 0, 0.5, 0], ["S", "4e", 0, 0, 0.1636]], "relaxed_in": "r²SCAN+rVV10", "starting_structure": "a calculated one from the Materials Project"}, "ground_state": {"method": "r²SCAN+rVV10", "program": "our DFT code", "energy_above_hull_meV_per_atom": 0, "magnetic_order": "none"}, "notes_on_the_results": {"notes": ["Aligned by the mean electrostatic potential, HSE06's valence-band top lies 0.35 eV below r²SCAN+rVV10's, and its conduction-band bottom 0.12 eV above r²SCAN+rVV10's, whose gap is 0.89 eV with the supercell's settings. The chemical potentials are bounded by the crystal's competing phases, calculated in our DFT code with r²SCAN+rVV10 at 0 K. Any lower form of its own formula is ignored.", "p-type limit: not settled, since the perfect crystal itself gains by the distortion that interstitial Zr (4+) sets off. Taken as they are, the energies put it at 0.49 eV, counted from the valence-band top into the gap. That can't be trusted, since this defect's energy includes a gain that is the crystal's own, which in PBEsol is 0.1 eV for this cell. This is with chemical potentials, counted from the elements at 0 K, of −4.70 eV for Ba, −5.56 eV for Zr and −0.19 eV for S, in equilibrium with solid BaS from the Materials Project and solid BaS₃ from the Materials Project.", "In that growth, with the Fermi level at the valence-band top, the formation energies, in the order in which the donors would pin it, are −1.97 eV for interstitial Zr (4+), −0.88 eV for the S vacancy (2+), −2.05 eV for Zr on S (6+), −0.64 eV for Zr on Ba (2+), −0.34 eV for S on Ba (2+), −0.27 eV for Zr on S (5+, spin 1/2), 0.10 eV for Ba on S (4+), 0.31 eV for interstitial Ba (2+), 4.44 eV for Zr on S (4+), 4.66 eV for Zr on S (3+, spin 1/2), 6.02 eV for Ba on S (2+) and 6.86 eV for Zr on S (2+). For Ba on S (3+) there is only a rough estimate from PBEsol, by which it would pin the Fermi level later. Interstitial Zr (4+) has 5 S at 2.41 to 2.78 Å, and 4 S atoms have moved 0.6 to 0.7 Å towards it.", "n-type limit: −1.50 eV, counted from the conduction-band bottom into the gap, and so inside the band. Only with the Fermi level there would the Ba vacancy (2−) cost nothing. This is in the growth that favours n-type doping most, with chemical potentials, counted from the elements at 0 K, of −2.83 eV for Ba, −1.82 eV for Zr and −2.06 eV for S, in equilibrium with solid BaS from the Materials Project and solid Ba₃Zr₂S₆ (structure by analogy). The limit depends on how stable solid Ba₃Zr₂S₆ really is, for which only a predicted structure was used.", "In that growth, with the Fermi level at the conduction-band bottom, the formation energies, in the order in which the acceptors would pin it, are 3.00 eV for the Ba vacancy (2−), 6.13 eV for the Zr vacancy (4−), 3.19 eV for interstitial S (2−), 6.23 eV for the Zr vacancy (3−, spin 1/2), 5.15 eV for S on Ba (2−), 3.24 eV for interstitial S (−, spin 1/2), 7.90 eV for S on Zr (2−), 4.40 eV for the Ba vacancy (−, spin 1/2), 5.59 eV for S on Ba (−, spin 1/2) and 8.21 eV for S on Zr (−, spin 1/2). For Ba on Zr (2−) there is only a rough estimate from PBEsol, by which it would pin the Fermi level later. Around the Ba vacancy (2−), its 9 nearest S (at first 3.07 to 3.52 Å away) move by up to 0.3 Å outwards.", "S on Ba (4+), S on Ba (3+), S on Zr (2+) and S on Zr (+) are left out, since each doesn't hold that charge here, and takes electrons from the valence band or from distant atoms. The S vacancy (+), the S vacancy (2−), the S vacancy (−), S on Ba (4−), S on Ba (3−), S on Zr (4−), S on Zr (3−), Ba on S (2−), Ba on S (−), Zr on S (2−) and Zr on S (−) are left out, since each doesn't hold that charge here, and gives electrons to the conduction band or to distant atoms. Whether a defect holds a charge was tested only in PBEsol or r²SCAN, so a state that is left out might be held with the Fermi level between r²SCAN's band edge and HSE06's. The n-type limit lies beyond r²SCAN's own band edge, so such a state could pin the Fermi level sooner. A hole or an electron in a wide orbital that is made of a band's own states is taken to move with that band's edge from r²SCAN to HSE06. The formation energies above include that change, which is 0.35 eV for the Ba vacancy (−, spin 1/2). Far inside a band, a charge state that wasn't calculated can form first. So may one that the defect doesn't hold at the band's edge. Such a limit can therefore be too hopeful, by up to about 1 eV.", "The remaining notes are on the crystal's structure and ground state.", "At its size, the gap in r²SCAN+rVV10 is typically 20 to 40% too narrow, by our tests, and can be under half the real one."]}, "run_times": {"this_property": ["Our DFT code, r²SCAN single point, 2 runs (7 atoms): 6 s (75 k-points) and 11 s (243 k-points) on 4 vCPUs (AMD EPYC).", "Our DFT code, r²SCAN single point with band energies, 3 runs (7 atoms, 147 k-points): from 7 s (bands at 4 k-points) to 12 s (bands at 66 k-points) on 4 vCPUs (AMD EPYC), summing to 28 s.", "Our DFT code, HSE06 single point with band energies (7 atoms, 72 k-points, bands at 1 k-point): 32 s on 16 vCPUs (AMD EPYC).", "Our DFT code, r²SCAN DFPT Γ-point phonons, permittivity and Born charges with their ground state (7 atoms, 147 k-points, 1,176-point k-mesh for the density and further k-points of its own for the field's response): 52 s on 16 vCPUs (AMD EPYC).", "Our DFT code, r²SCAN DFPT Γ-point phonons with their ground state (7 atoms, 512 k-points): 44 s on 16 vCPUs (AMD EPYC).", "pydefect, finite-size charge corrections, 99 runs: 2 to 3 s each on 4 vCPUs, summing to 4.4 min.", "Its runs, timed or not, include those on the perfect crystal, and any on an element, but not those behind its hull of competing phases."]}}